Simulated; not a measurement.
{"formula": "V12RhGa3", "space_group": "Pmmm", "property": "orbital make-up of the electronic states", "method": {"name": "r²SCAN, with Löwdin's projections of the states", "program": "our DFT code", "known_error": "In our tests on 61 crystals, our DFT code and VASP agreed within 0.05 eV on a centre and 1 point on a share nine times in ten, but another choice of orbitals often changes a share by 10 to 60% of itself, and typically moves a centre by 0.1 eV, or by 0.3 for an early metal's d and 0.7 for a metal's p."}, "notes": ["Our DFT code projects the states on free atoms' orbitals, made orthogonal by Löwdin's method, and our own script averages over energy, so counts and shares are approximate.", "A shell's centre is the mean energy of the middle 80% of its filled states, over all its element's atoms, and its marks are the means around their 10% and 90% points. Its count includes its share of the bonds, so a formally empty shell has one too.", "Energies are from the Fermi level, and states are counted down to −12 eV, or −17 for V 3d, Ga 4s and Ga 4p. A shell may have gaps between its marks, so its centre is a mean and needn't be a level. Weight in a distant band can pull a mark far out, and the centre too.", "Densities of states are of both spins, and are converged to about 5%, except beside narrow peaks and in dips. Those at the Fermi level are averaged over about 0.1 eV, so beside a steep edge they take in its tail.", "The rest of the states lies in shells that aren't named, such as most elements' outer s, or in no orbital, as between the atoms. Most metals' empty p shells aren't projected on, so their neighbours' counts and shares take in part of that weight."], "caution": "The crystal's structure or ground state is in some doubt; see the notes after the results.", "structure": {"cell": {"a": 4.743, "b": 4.77, "c": 9.531}, "sites": [["V", "2i", 0.252, 0, 0], ["V", "2j", 0.2513, 0, 0.5], ["V", "2r", 0, 0.5, 0.1196], ["V", "2r", 0, 0.5, 0.369], ["V", "4v", 0.5, 0.2546, 0.249], ["Rh", "1f", 0.5, 0.5, 0], ["Ga", "1h", 0.5, 0.5, 0.5], ["Ga", "2q", 0, 0, 0.2505]], "relaxed_in": "r²SCAN", "starting_structure": "a calculated one from the Alexandria database"}, "values": {"filled_shells": {"V 3d": {"electrons_per_atom": 4.0, "centre_eV": -1.57, "lower_mark_eV": -3.7, "upper_mark_eV": -0.3}, "Rh 4d": {"electrons_per_atom": 8.2, "centre_eV": -3.77, "lower_mark_eV": -4.5, "upper_mark_eV": -1.8}, "Ga 4s": {"electrons_per_atom": 1.2, "centre_eV": -7.34, "lower_mark_eV": -8.4, "upper_mark_eV": -4.1}, "Ga 4p": {"electrons_per_atom": 2.7, "centre_eV": -2.95, "lower_mark_eV": -4.9, "upper_mark_eV": -1.1}}, "states_at_the_fermi_level_per_eV_per_atom": 1.03, "mean_states_per_eV_per_atom_in_ranges_from_the_fermi_level": {"−1.5 to 0 eV": 1.18, "−0.3 to 0 eV": 1.14, "0 to 0.3 eV": 0.99, "0 to 1.5 eV": 0.84}, "shares_at_the_fermi_level_percent": {"V 3d": 86, "Ga 4p": 4, "Rh 4d": 1, "the rest": 8}, "states_at_the_fermi_level_per_eV_per_atom_of_its_element": {"V 3d": 1.19, "Rh 4d": 0.25, "Ga 4s": 0.02, "Ga 4p": 0.2}}, "ground_state": {"method": "r²SCAN", "program": "our DFT code", "energy_above_hull_meV_per_atom": 24, "magnetic_order": "antiferromagnetic"}, "notes_on_the_results": {"notes": ["Within 1.5 eV of the Fermi level the density of states, per eV and atom and averaged over about 0.1 eV, is highest (1.63) at the lower end of that range. Within 1.5 eV of the Fermi level it is lowest (0.58) at +0.80 eV.", "The remaining notes are on the crystal's structure and ground state.", "DFT often gives a metal weak moments that the real one lacks, so this one's may not be real.", "In its magnetic order, a distortion strains the crystal by up to 0.5% and shifts atoms by up to 0.05 Å, which is averaged out in the structure that is given."]}, "run_times": {"this_property": ["Our DFT code, r²SCAN single point with density of states (16 atoms, 256 k-points, 1,372-point k-mesh for the density of states, spin-polarised): 6.6 min on 16 vCPUs (AMD EPYC)."]}}